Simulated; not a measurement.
{"title": "CH₃F breaking the Si–S back bond of (*O)₂(*S)SiF, on α-cristobalite SiO₂(101) with 4.9 single silanols per nm²", "sort": "cleavage of a back bond", "process": "chemical etching, by neutral molecules or atoms in a vacuum, with no ions, light or solvent", "equation": "(*O)₂(*S)SiF + CH₃F(g) → (*O)₂SiF₂ + *S(CH₃)", "notation": "A star marks an atom that is bound to the rest of the solid, a dot a dangling bond, and (g) one molecule or atom in the gas.", "surface": "α-cristobalite SiO₂(101) with 4.9 single silanols per nm². S took the place of one of the O atoms that bind the reacting atom to the solid. On the reacting Si atom, F took the place of OH.", "molecules": ["CH₃F, fluoromethane"], "series": [{"series": "A molecule breaks one of a surface atom's bonds (the proton's relay: none; the surface: α-cristobalite SiO₂(101) with 4.9 single silanols per nm²; the site: 1; the bond: to *S (a back bond); the atom's end groups: F; the atom's bonds to the solid: 3; the atom's replaced neighbours: 1 S)", "what_changes": "the etchant", "here": "CH₃F"}, {"series": "A molecule breaks one of a surface atom's bonds (the etchant: CH₃F; the proton's relay: none; the surface: α-cristobalite SiO₂(101) with 4.9 single silanols per nm²; the site: 1; the atom's end groups: F; the atom's bonds to the solid: 3; the atom's replaced neighbours: 1 S; the kind of bond: one to the solid)", "what_changes": "the bond", "here": "to *S (a back bond)"}, {"series": "A molecule breaks one of a surface atom's bonds (the etchant: CH₃F; the proton's relay: none; the surface: α-cristobalite SiO₂(101) with 4.9 single silanols per nm²; the site: 1; the atom's end groups: F; the atom's bonds to the solid: 3; the kind of bond: one to the solid)", "what_changes": "the atom's replaced neighbours, and where an atom has unlike bonds the one that breaks", "here": "1 S, bond to *S (a back bond)"}], "method": {"slab": "The slab was cut from the bulk crystal, with two sheets of tetrahedra. Its lowest layers are held at the bulk's places, and their cut bonds are capped with H. Its top was annealed with the learned potential PET-MAD-S 1.6, and r²SCAN+rVV10 then chose among several forms. For this record DFT relaxed all but the 40 held atoms of the slab's 111 (Si₃₂H₁₅SO₆₂F), in a periodic cell of 12.86 by 12.86 Å at 99° (1.63 nm²) that is 25 Å high. The cell's sides and the held atoms' places were set beforehand, with our DFT code, another plane-wave PAW code.", "dft": "Plane-wave PAW DFT in VASP 6.6.1, with a cutoff of 500 eV, the Γ point alone, Gaussian smearing of 0.01 eV and a dipole correction. Each gas is one molecule in a box, at the same cutoff. The PAW datasets are VASP's C_GW_new, F_GW_new, H_GW, O_GW_new, S_h and Si, whose projectors are applied in real space on slabs. Structures were converged on r²SCAN+rVV10's own forces, to 0.03 eV/Å unless a doubt says otherwise, by our optimiser, in which a learned potential only chooses the next point. Each energy is then a single point from a fresh start, with its total moment held at a whole number. Where a closed shell on a slab had orbitals that polarise easily, or a narrow gap, a start with opposed moments was tried too, and a triplet if that won, if the gap was narrow or, in r²SCAN+rVV10, if one atom had filled and empty levels close together. A molecule with a small gap was tried at other total moments. Other methods began from r²SCAN+rVV10's moments, and on a slab kept an open shell's total. The lowest state is given, and that search can miss a lower one. The values in HSE06-D3(BJ), rev-vdW-DF2 and RPBE are such single points on r²SCAN+rVV10's structures, and not those methods' own minima or saddles. RPBE has no dispersion term, so can put a state that dispersion binds, as it does a large adsorbed molecule, far too high. Short launches in RPBE start each run, seed its spins, and print the charges of r²SCAN+rVV10's orbitals, which they then hold still. Their energies and forces, of which VASP can warn, aren't used. HSE06's exact exchange is on VASP's coarser grid (PRECFOCK = Fast), which by an estimate puts about 1% of such cases off by 0.02 to 0.05 eV, or over 10% of a small value.", "search": "Paths were searched with the potential PET-MAD (PET-MAD-S 1.6, learned from r²SCAN without spin), with D3(BJ) added. From 1 choice of reacting atoms it relaxed 179 poses with the bonds half made, tried to climb from 26 of them to saddles, and drove the bonds from 16 other starts, and found 18 paths, repeats included. 3 of the lowest paths were then tried in DFT. The record gives one that runs downhill from the gas if there is one, and otherwise the lowest, preferring those without side reactions. Each saddle has a negative curvature in DFT, and was followed down on both sides. A lower path, or another reaction altogether, may exist. Any barrier between the gas and the path's start wasn't searched for in DFT. Beside those counts, a second search from 40 new starts, with another learned potential, offered DFT no further path. The lowest product was also sought by a second search, from new starts.", "clusters": "A value “on a cluster” is the slab's in HSE06-D3(BJ), plus the named method's less HSE06-D3(BJ)'s on CH10F2O3SSi2, which is cut from each structure around the reacting atoms, with H on its 6 cut bonds. A gas is its own cluster. Those runs are PySCF's, all-electron and scalar-relativistic (X2C), with density fitting and no counterpoise correction. The functionals are in x2c-TZVPPall with added diffuse functions, and the VV10 and rVV10 terms are evaluated on densities that were converged without them. CCSD(T) is on restricted Hartree–Fock orbitals in x2c-TZVPPall, with a frozen core, and without the empty natural orbitals that MP2 and HSE06 hardly fill. MP2 adds those orbitals and the step to x2c-QZVPPall with diffuse functions, without extrapolating. Whatever the cluster leaves out, such as most of a molecule's binding by dispersion, stays the hybrid's. As a test of the cut, the change from r²SCAN+rVV10 to HSE06-D3(BJ) in the barrier differs by 0.06 eV between cluster and slab, or 4% of that value. In six steps of deposition, ωB97M-V's values on a cluster lay a mean 0.07 eV (6%) from its values on the whole slab in our DFT code, mostly binding more, and 0.19 eV (25%) for one adsorption.", "zero_point_terms": "They are harmonic, from the vibrations of 13 atoms at and around the reacting bonds, with all the others held. DFT's are from central differences of 0.03 Å, which soften the turning of an X–H, so that a free H₂'s or HF's reads up to about 200i cm⁻¹. "}, "known_errors": ["Where 17 saddles from the same search were set against experiments, mostly for small molecules on silicon and metals, r²SCAN+rVV10's energy from the gas was off by 0.38 eV on average (70% of their mean size), and too low in 16. Against seven measured activation energies of eliminations from silanes, halodisilanes and germanes in the gas, r²SCAN+rVV10 with zero-point terms was off by 0.18 eV on average (8%), and missed our mark on the changes between like reactions (0.28 eV off, or about 100% of their mean size). On those molecules ωB97M-V (7%) and CCSD(T) (5%) met our marks. The highest step of one atom's removal didn't predict the measured activation energies of eight whole etches of Si and SiO₂, and missed our mark. Three of those, all by halogens or their atoms, had a stage for which no path to a stable product was found, and the other five were off by 0.8 eV on average (about 80%). These checks, and any counts of repeated searches, are from calculations in our DFT code, another code. The quickest 26 of 28 steps that were searched afresh in both codes had the same sort of outcome, though in one a search found only a part of the path. Their r²SCAN+rVV10 barriers and other energies differed by a mean 0.018 eV (under 2%), and by at most 0.05 eV but for two reaction energies (0.13 and 0.28 eV), whose searches probably found different products. The other 2 weren't compared.", "In a random 44 steps with a whole barrier, a harder search from another seed moved that by a mean 0.04 eV (3%), and lowered no highest saddle by over 0.05 eV, but in two it found only a barrier 0.3 or 0.5 eV (5 or 48%) higher. Of eight with a partial or stray path, it lowered one by 1.05 eV (75% of those barriers' mean). Of 11 with no barrier, it gave a saddle in one. ", "Energies are electronic ones, extrapolated to no smearing, with no zero-point, thermal or entropy terms and no spin–orbit coupling. They hold for this slab and coverage, and the slab's size wasn't varied for this case."], "reacting_bonds": {"mechanism_searched": "The reacting Si atom gains F, and the S atom from which it parts gains CH₃.", "site_and_mechanism": "directly", "bonds_to_form": ["Si81–F116", "S85–C112"], "bonds_to_break": ["F116–C112", "Si81–S85"]}, "outcome": "Two saddles were found on the path.", "values": [{"quantity": "barrier", "definition": "The energy of saddle 1 less that of the adsorbed complex. It's the path's largest rise from a minimum to a later saddle. The path itself starts 0.12 eV above the latter, and no barrier between those two was calculated.", "eV": {"r²SCAN+rVV10": 1.79, "CCSD(T) on a cluster": 2.17, "HSE06-D3(BJ)": 1.98, "rev-vdW-DF2": 1.66, "RPBE": 1.79, "ωB97M-V on a cluster": 2.11}, "agreement": "The slab's 3 methods with dispersion span 0.32 eV, or 18% of r²SCAN+rVV10's value.", "zero_point_term_to_add_eV": {"r²SCAN+rVV10": -0.08}}, {"quantity": "saddle's energy from the gas", "definition": "The energy of saddle 1 less that of the reactants apart. It's negative where the saddle lies below the gas's level.", "eV": {"r²SCAN+rVV10": 1.37, "CCSD(T) on a cluster": 1.79, "HSE06-D3(BJ)": 1.61, "rev-vdW-DF2": 1.29, "RPBE": 1.76, "ωB97M-V on a cluster": 1.72}, "agreement": "The slab's 3 methods with dispersion agree on the sign, and span 0.32 eV, or 23% of r²SCAN+rVV10's value. RPBE, without dispersion, has the same sign as r²SCAN+rVV10.", "zero_point_term_to_add_eV": {"r²SCAN+rVV10": -0.06}}, {"quantity": "reverse barrier", "definition": "The energy of saddle 1 less that of the path's end. It's the largest such rise on the way back from the path's end.", "eV": null, "withheld_because": ["The path's end isn't the equation's product, since Si81–S85 formed again as it relaxed."]}, {"quantity": "adsorption energy", "definition": "The energy of the adsorbed complex less that of the reactants apart. It's negative where the gas binds, before it reacts. Only places near the reacting sites were searched.", "eV": {"r²SCAN+rVV10": -0.42, "CCSD(T) on a cluster": -0.37, "HSE06-D3(BJ)": -0.37, "rev-vdW-DF2": -0.37, "RPBE": -0.03, "ωB97M-V on a cluster": -0.38}, "agreement": "The slab's 3 methods with dispersion agree on the sign, and span 0.05 eV, or 12% of r²SCAN+rVV10's value.", "zero_point_term_to_add_eV": {"r²SCAN+rVV10": 0.03}}, {"quantity": "reaction energy", "definition": "The energy of the path's end less that of the reactants apart. It's negative where the step releases energy. The product is the minimum in which this path ends, and may not be the lowest.", "eV": null, "withheld_because": ["The path's end isn't the equation's product, since Si81–S85 formed again as it relaxed."]}, {"quantity": "reaction energy to the lowest product found", "definition": "The same equation's energy, to the lowest product of a separate search over sites and conformers, which a learned potential proposed and DFT relaxed. No path to that product was calculated. This case's series take this value. Its route or site: directly. In it Si81 is bonded to F116, F111, O57 and O78; S85 is bonded to C112 and Si61; C112 is bonded to H114, H115, H113 and S85; F116 is bonded to Si81.", "eV": {"r²SCAN+rVV10": -0.68, "HSE06-D3(BJ)": -0.54, "rev-vdW-DF2": -0.45, "RPBE": 0.35}, "agreement": "The slab's 3 methods with dispersion agree on the sign, and span 0.23 eV, or 34% of r²SCAN+rVV10's value. RPBE, without dispersion, has the opposite sign to r²SCAN+rVV10."}], "rate_constants": {"about": "log₁₀ of rates in s⁻¹ over one saddle at one site, by harmonic transition-state theory. Each takes its method's energies, and r²SCAN+rVV10's quantum vibrations of the atoms that the zero-point terms cover, with those under 50 cm⁻¹ raised to that. The spread is that of the methods with dispersion. It isn't the whole error, since tunnelling, other paths, anharmonic motion and the other atoms' entropy are left out. None is given where a barrier is too low for the theory, or from a molecule that the method binds by under 3kT. They haven't been checked against measurements, and aren't rates of growth or etching.", "tables": [{"of": "From the gas over saddle 1. It's for a free site and an ideal gas at 1 Torr, and holds while adsorbed molecules mostly desorb again. None is given where they would mostly fill the site.", "rates": [{"celsius": 25, "log10_per_second": {"r²SCAN+rVV10": -21.0, "CCSD(T) on a cluster": -28.1, "HSE06-D3(BJ)": -25.0, "rev-vdW-DF2": -19.6, "RPBE": -27.5, "ωB97M-V on a cluster": -27.0}, "spread_in_decades": 8.5}, {"celsius": 250, "log10_per_second": {"r²SCAN+rVV10": -11.4, "CCSD(T) on a cluster": -15.5, "HSE06-D3(BJ)": -13.7, "rev-vdW-DF2": -10.6, "RPBE": -15.1, "ωB97M-V on a cluster": -14.8}, "spread_in_decades": 4.9}, {"celsius": 600, "log10_per_second": {"r²SCAN+rVV10": -6.1, "CCSD(T) on a cluster": -8.5, "HSE06-D3(BJ)": -7.5, "rev-vdW-DF2": -5.6, "RPBE": -8.3, "ωB97M-V on a cluster": -8.1}, "spread_in_decades": 2.9}]}, {"of": "From the adsorbed complex over saddle 1. The molecule can desorb instead, so this doesn't rank gases by how readily they react.", "rates": [{"celsius": 25, "log10_per_second": {"r²SCAN+rVV10": -17.8, "CCSD(T) on a cluster": -24.2, "HSE06-D3(BJ)": -21.1, "rev-vdW-DF2": -15.6, "RPBE": null, "ωB97M-V on a cluster": -23.2}, "spread_in_decades": 8.6}, {"celsius": 250, "log10_per_second": {"r²SCAN+rVV10": -5.7, "CCSD(T) on a cluster": -9.4, "HSE06-D3(BJ)": -7.5, "rev-vdW-DF2": -4.4, "RPBE": null, "ωB97M-V on a cluster": -8.8}, "spread_in_decades": 5.0}, {"celsius": 600, "log10_per_second": {"r²SCAN+rVV10": 0.8, "CCSD(T) on a cluster": -1.4, "HSE06-D3(BJ)": -0.3, "rev-vdW-DF2": 1.5, "RPBE": null, "ωB97M-V on a cluster": -1.1}, "spread_in_decades": 2.9}]}]}, "states": {"about": "All of these are r²SCAN+rVV10's, unless a key names another method. An atom's number is its place in the cell, and a bonded neighbour is any atom within about 1.3 times the sum of the covalent radii, which at a saddle can be a mere contact. Energies count from the surface before the step, with any arriving gas far away. An imaginary wavenumber is from DFT's curvature along a direction that the optimiser's model gave, so its size is roughly a lower limit. Stiff vibrations are the harmonic ones above 1300 cm⁻¹, of the atoms around the reacting bonds alone. A slab's gap and edges are those of the whole thin slab at its k-points, surface states and underside included, so they aren't the material's own. Where a molecule has no bound empty level, its LUMO is a state of its box. The dipole is the whole cell's, and is positive where its positive end is on top. Bader's charges are from VASP's smooth valence density, in basins that critic2 found, and in tests lay up to 0.23 e from those of our DFT code (about 6% of Si's, and 10% of H's). ", "in_order": [{"state": "the surface before the step", "is": "a minimum", "lengths_Å": {"Si81–S85": 2.09}, "stiff_vibrations_per_cm": [3787], "bonded_neighbours_Å": {"Si81": "F111 1.59, O78 1.61, O57 1.61, S85 2.09", "S85": "Si81 2.09, Si61 2.13"}, "bader_charges_e": {"Si81": 3.13, "S85": -1.35}, "gap_eV": {"r²SCAN+rVV10": 5.68, "HSE06-D3(BJ)": 6.44}, "band_edges_from_the_vacuum_eV": {"r²SCAN+rVV10": {"highest_filled": -7.27, "lowest_empty": -1.59}, "HSE06-D3(BJ)": {"highest_filled": -7.88, "lowest_empty": -1.44}}, "dipole_e_Å": -0.14, "angles_deg": {"Si81–S85–Si61": 108}}, {"state": "the arriving gas", "is": "a molecule of CH₃F", "lengths_Å": {"F116–C112": 1.39}, "stiff_vibrations_per_cm": [1467, 1481, 1483, 3018, 3108, 3110], "bonded_neighbours_Å": {"C112": "H115 1.09, H113 1.09, H114 1.09, F116 1.39", "F116": "C112 1.39"}, "bader_charges_e": {"C112": 0.56, "F116": -0.67}, "homo_lumo_gap_eV": {"r²SCAN+rVV10": 8.3, "HSE06-D3(BJ)": 9.04}}, {"state": "the adsorbed complex", "is": "a minimum off the path, the lowest that was found with the gas whole, which may lie at another site", "energy_eV": -0.42, "lengths_Å": {"F116–C112": 1.41, "F116–H108": 1.85, "F116–O105": 2.76}, "stiff_vibrations_per_cm": [1463, 1471, 1474, 3040, 3141, 3154, 3808], "bonded_neighbours_Å": {"O105": "H108 0.97, Si82 1.62", "H108": "O105 0.97", "C112": "H115 1.09, H113 1.09, H114 1.09, F116 1.41", "F116": "C112 1.41"}, "bader_charges_e": {"O105": -1.47, "H108": 0.68, "C112": 0.46, "F116": -0.67, "sum over the atoms from the gas": 0.0}, "gap_eV": {"r²SCAN+rVV10": 5.74, "HSE06-D3(BJ)": 6.51}, "dipole_e_Å": 0.04}, {"state": "the path's start", "is": "a minimum", "energy_eV": -0.29, "lengths_Å": {"Si81–F116": 4.96, "S85–C112": 3.61, "F116–C112": 1.41, "Si81–S85": 2.09}}, {"state": "saddle 1", "is": "a saddle", "energy_eV": 1.37, "lengths_Å": {"Si81–F116": 4.47, "S85–C112": 2.23, "F116–C112": 2.09, "Si81–S85": 2.14}, "angles_deg": {"C112–F116–Si81": 35, "S85–Si81–F116": 71, "F116–C112–S85": 167, "Si81–S85–C112": 87}, "imaginary_wavenumber_per_cm": 492, "stiff_vibrations_per_cm": [1382, 1401, 1411, 3120, 3299, 3338], "bonded_neighbours_Å": {"Si81": "F111 1.58, O78 1.59, O57 1.59, S85 2.14", "S85": "Si81 2.14, Si61 2.19, C112 2.23", "C112": "H115 1.08, H113 1.08, H114 1.08, S85 2.23", "F116": "H109 1.22"}, "bader_charges_e": {"Si81": 3.14, "S85": -1.1, "C112": -0.05, "F116": -0.72, "sum over the atoms from the gas": -0.26}, "gap_eV": {"r²SCAN+rVV10": 4.71, "HSE06-D3(BJ)": 5.89}, "dipole_e_Å": -0.47, "other_bonds_since_the_reactants": "H109–F116 formed"}, {"state": "intermediate 1", "is": "a minimum", "energy_eV": 0.35, "lengths_Å": {"Si81–F116": 3.42, "S85–C112": 1.83, "F116–C112": 3.7, "Si81–S85": 2.19}, "other_bonds_since_the_reactants": "H109–F116 formed"}, {"state": "saddle 2", "is": "a saddle", "energy_eV": 0.62, "lengths_Å": {"Si81–F116": 2.45, "S85–C112": 1.83, "F116–C112": 3.01, "Si81–S85": 2.2}, "angles_deg": {"C112–F116–Si81": 69, "S85–Si81–F116": 97, "F116–C112–S85": 89, "Si81–S85–C112": 102}, "stiff_vibrations_per_cm": [1349, 1431, 1444, 3037, 3055, 3171, 3174], "bonded_neighbours_Å": {"Si81": "F111 1.58, O57 1.59, O78 1.62, S85 2.20", "S85": "C112 1.83, Si81 2.20, Si61 2.27", "C112": "H115 1.09, H113 1.09, H114 1.09, S85 1.83", "F116": "none"}, "bader_charges_e": {"Si81": 3.14, "S85": -0.8, "C112": -0.18, "F116": -0.81, "sum over the atoms from the gas": -0.59}, "gap_eV": {"r²SCAN+rVV10": 5.34, "HSE06-D3(BJ)": 6.73}, "dipole_e_Å": -0.31}, {"state": "the path's end", "is": "a minimum", "lengths_Å": {"Si81–F116": 1.62, "S85–C112": 1.82, "F116–C112": 2.88, "Si81–S85": 2.47}, "stiff_vibrations_per_cm": [1339, 1448, 1461, 3053, 3154, 3165, 3743], "bonded_neighbours_Å": {"Si81": "F116 1.62, F111 1.64, O57 1.62, O78 1.63, S85 2.47", "S85": "C112 1.82, Si61 2.13, Si81 2.47", "C112": "H113 1.09, H115 1.09, H114 1.09, S85 1.82", "F116": "Si81 1.62"}, "bader_charges_e": {"Si81": 3.22, "S85": -0.72, "C112": -0.12, "F116": -0.85, "sum over the atoms from the gas": -0.73}, "gap_eV": {"r²SCAN+rVV10": 5.86, "HSE06-D3(BJ)": 6.64}, "dipole_e_Å": -0.07}]}, "structures": {"about": "Positions in Å of the reacting groups and the atoms that hold them, with the vacuum along +z. The minima and saddles are r²SCAN+rVV10's. The slab is periodic in its plane, so two bonded atoms may be printed a cell apart.", "the path's start": "O57 6.61 10.60 12.42; Si61 7.46 14.09 11.82; O78 4.38 11.74 11.65; Si81 5.46 11.64 12.85; S85 6.23 13.50 13.45; H109 8.82 8.91 14.96; F111 4.72 11.09 14.14; C112 8.51 11.52 15.42; H113 7.50 11.58 15.83; H114 9.11 12.37 15.72; H115 8.48 11.43 14.33; F116 9.11 10.35 15.94", "saddle 1": "O57 6.54 10.50 12.38; Si61 7.52 14.08 11.81; O78 4.38 11.79 11.61; Si81 5.40 11.53 12.81; S85 6.38 13.30 13.52; H109 8.57 9.31 14.93; F111 4.64 11.04 14.10; C112 7.73 11.93 14.64; H113 6.91 11.42 15.10; H114 8.27 12.66 15.24; H115 8.23 11.51 13.78; F116 8.68 10.33 15.60", "saddle 2": "O57 6.67 10.66 12.27; Si61 7.48 14.11 11.83; O78 4.53 11.90 11.68; Si81 5.43 11.41 12.94; S85 6.31 13.31 13.60; H109 7.79 8.98 14.45; F111 4.32 11.01 13.99; C112 7.67 12.74 14.67; H113 7.19 12.30 15.55; H114 8.28 13.61 14.92; H115 8.25 11.98 14.15; F116 6.49 9.97 14.61", "the path's end": "O57 6.60 10.55 12.48; Si61 7.48 14.16 11.78; O78 4.50 11.96 11.78; Si81 5.27 11.29 13.05; S85 6.15 13.58 13.34; H109 7.69 8.26 14.31; F111 4.17 10.09 13.27; C112 7.34 13.57 14.71; H113 6.75 13.43 15.62; H114 7.86 14.52 14.75; H115 8.05 12.75 14.59; F116 5.37 11.46 14.65"}, "run_times": ["relaxations with the learned potential PET-MAD and D3(BJ) (111 atoms): 44 s on 8 vCPUs (Intel Xeon).", "search for the step's paths with the learned potential PET-MAD and D3(BJ) (116 atoms): 4,552 s on 16 vCPUs (AMD EPYC).", "starts for a second search with the learned potential PET-MAD and D3(BJ) (116 atoms): 731 s on 8 vCPUs (AMD EPYC).", "searches for saddles and their ends with a learned potential, and not DFT (116 atoms): 70 s on one shared H100.", "search for the lowest product with the learned potential PET-MAD and D3(BJ) (116 atoms): 439 s on 16 vCPUs (Intel Xeon).", "first guesses at the step's saddles with the learned potential PET-MAD and D3(BJ) (116 atoms): 493 s on 16 vCPUs (AMD EPYC).", "relaxations with a learned potential, and not DFT (116 atoms): 61 s on one shared H100.", "checks of the proposed structures with the learned potential PET-MAD and D3(BJ) (116 atoms): 27 s on 8 vCPUs (AMD EPYC).", "single points of a molecule or a capped cluster in HSE06-D3(BJ), ωB97M-V, r²SCAN+rVV10, in a triple-zeta basis, in PySCF, 6 runs (5 to 19 atoms): 17 to 191 s each on 8 vCPUs (AMD EPYC, Intel Xeon).", "CCSD(T) of a molecule or a capped cluster in a triple-zeta basis, with MP2 in a quadruple-zeta one, in PySCF, 5 runs (14 to 19 atoms): 259 to 994 s each on 16 vCPUs (AMD EPYC).", "CCSD(T) of a molecule or a capped cluster in a triple-zeta basis, with MP2 in a quadruple-zeta one, in PySCF (5 atoms): 13 s on 8 vCPUs (AMD EPYC)."]}